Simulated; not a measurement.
{"formula": "Zn3(PO4)2", "space_group": "P2_1/c", "property": "electric field gradients and quadrupole couplings", "method": {"name": "r²SCAN", "program": "dft", "known_error": "In our tests on 74 crystals, 83 quadrupole couplings of various elements lay typically 10% from the measured ones, and within 25% four times in five, though small ones can be far off."}, "notes": ["The gradients are for atoms at rest. Vzz is the tensor's principal value of largest size. A coupling is the size of eQVzz/h, for the isotope's tabulated quadrupole moment Q (Stone, IAEA, INDC(NDS)-0833, 2021). A site's number counts its element's sites in the structure's order.", "The remaining notes are on the crystal's structure and ground state.", "The gap in r²SCAN is typically 20 to 30% too narrow, by our tests."], "caution": "Some of these results are doubtful; see the notes after them.", "structure": {"cell": {"a": 8.271, "b": 9.137, "c": 8.716, "beta": 112.96}, "sites": [["Zn", "4e", 0.0131, 0.1104, 0.3704], ["Zn", "4e", 0.2962, 0.1118, 0.0562], ["Zn", "4e", 0.4158, 0.7338, 0.0311], ["P", "4e", 0.1409, 0.614, 0.6793], ["P", "4e", 0.3574, 0.0599, 0.6915], ["O", "4e", 0.044, 0.181, 0.9228], ["O", "4e", 0.1285, 0.042, 0.2359], ["O", "4e", 0.1612, 0.0201, 0.603], ["O", "4e", 0.2213, 0.7255, 0.8188], ["O", "4e", 0.2517, 0.6009, 0.5725], ["O", "4e", 0.3953, 0.1836, 0.5905], ["O", "4e", 0.3943, 0.1143, 0.8702], ["O", "4e", 0.471, 0.5761, 0.1994]], "relaxed_in": "r²SCAN", "starting_structure": "a calculated one from the Materials Project"}, "values": {"sites": {"Zn1": {"Vzz_1e21_V_per_m2": 7.01, "asymmetry": 0.33, "Vzz_axis": "at 88° to its shortest bond (to O)", "isotope": "67Zn", "quadrupole_coupling_size_MHz": 20.7, "highest_NQR_line_MHz": 6.08}, "Zn2": {"Vzz_1e21_V_per_m2": -6.41, "asymmetry": 0.68, "Vzz_axis": "towards a neighbouring O", "isotope": "67Zn", "quadrupole_coupling_size_MHz": 18.9, "highest_NQR_line_MHz": 5.27}, "Zn3": {"Vzz_1e21_V_per_m2": -5.4, "asymmetry": 0.77, "Vzz_axis": "towards a neighbouring O", "isotope": "67Zn", "quadrupole_coupling_size_MHz": 15.9, "highest_NQR_line_MHz": 4.37}, "P1": {"Vzz_1e21_V_per_m2": 1.23, "asymmetry": 0.7}, "P2": {"Vzz_1e21_V_per_m2": -0.85, "asymmetry": 0.51}, "O1": {"Vzz_1e21_V_per_m2": -8.97, "asymmetry": 0.99, "isotope": "17O", "quadrupole_coupling_size_MHz": 5.55, "highest_NQR_line_MHz": 1.47}, "O2": {"Vzz_1e21_V_per_m2": 9.08, "asymmetry": 0.55, "isotope": "17O", "quadrupole_coupling_size_MHz": 5.62, "highest_NQR_line_MHz": 1.6}, "O3": {"Vzz_1e21_V_per_m2": 9.22, "asymmetry": 0.65, "isotope": "17O", "quadrupole_coupling_size_MHz": 5.71, "highest_NQR_line_MHz": 1.6}, "O4": {"Vzz_1e21_V_per_m2": 8.97, "asymmetry": 0.59, "isotope": "17O", "quadrupole_coupling_size_MHz": 5.55, "highest_NQR_line_MHz": 1.57}, "O5": {"Vzz_1e21_V_per_m2": 8.24, "asymmetry": 0.97, "isotope": "17O", "quadrupole_coupling_size_MHz": 5.1, "highest_NQR_line_MHz": 1.35}, "O6": {"Vzz_1e21_V_per_m2": 9.35, "asymmetry": 0.67, "isotope": "17O", "quadrupole_coupling_size_MHz": 5.79, "highest_NQR_line_MHz": 1.62}, "O7": {"Vzz_1e21_V_per_m2": 9.76, "asymmetry": 0.69, "isotope": "17O", "quadrupole_coupling_size_MHz": 6.04, "highest_NQR_line_MHz": 1.68}, "O8": {"Vzz_1e21_V_per_m2": 9.1, "asymmetry": 0.79, "isotope": "17O", "quadrupole_coupling_size_MHz": 5.63, "highest_NQR_line_MHz": 1.54}}}, "ground_state": {"method": "r²SCAN", "program": "dft", "energy_above_hull_meV_per_atom": 9, "magnetic_order": "none"}, "notes_on_the_results": {"notes": ["Where the asymmetry is near 1, Vzz's sign and axis say little.", "The remaining notes are on the crystal's structure and ground state.", "The crystal lies 9 meV per atom above another structure of this formula, a measured one (COD 1534346) in space group C2/c."]}, "run_times": {"this_property": ["r²SCAN single point with electric field gradients (52 atoms, 72 k-points): 28 s on 16 vCPUs (Intel Xeon)."]}}